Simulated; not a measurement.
{"formula": "Ti2MnFeIr2Al2", "space_group": "P-4m2", "property": "magnetic ground state among collinear orders", "method": {"name": "r²SCAN", "program": "dft", "known_error": "On metals of V to Ni other than oxides and halides in our tests, it told rightly whether a magnet has a net moment or is an antiferromagnet in 82 of 96, made strong magnets' net moments 14% too large on average, and gave moments to 13 of 22 that have no magnetic order. Its competing phases and elements may have used any of our builds. Put on one zero, their energies agreed within 0.13 meV per atom in nine of ten, but about one magnetic run in fifty ended in another state."}, "notes": ["The moments are spins alone, and a site's is that within a sphere whose radius is about 0.4 of its atom's shortest bond.", "A label such as Ir1 counts that element's sites, in the structure's order.", "The values with spin–orbit coupling rest on a further run, with no atom moved and the spins started along c. All the others leave it out.", "Moments that are too large can reverse the polarisation's sign, as they do in iron.", "r²SCAN puts the magnetic metals Cr, Fe and Co too low in energy beside many of their compounds, so one that has been made can seem unstable, most of all where that element is among its competing phases.", "In our tests r²SCAN made most magnetic metals' net moments too large, a few by over half. A weak moment can be several times too large, and even a large one may not be real."], "caution": "Some of these results are doubtful; see the notes after them.", "values": {"magnetic_order": "ferrimagnetic", "kind_of_order_is_decided_in_this_method": true, "net_moment_μB_per_formula_unit": 2.12, "magnetisation_T": 0.22, "site_moments_μB": {"Ti": 0.08, "Mn": 3.49, "Fe": -1.83, "Ir1": 0.11}, "spin_polarisation_at_fermi_level_percent": -26, "with_spin_orbit": {"sizes_of_spin_moments_μB": {"Mn": 3.49, "Fe": 1.83}, "net_spin_moment_μB_per_formula_unit": 2.11}, "without_it_on_the_same_k_points": {"sizes_of_spin_moments_μB": {"Mn": 3.49, "Fe": 1.82}, "net_spin_moment_μB_per_formula_unit": 2.13}, "list_of_orders": [{"order": "the ground state's order (spins opposed in none of the Mn–Mn pairs at 4.24 Å, all of the Fe–Mn pairs at 4.31 Å and none of the Mn–Mn pairs at 6.19 Å)", "energy_meV_per_magnetic_atom": -65}, {"order": "spins opposed in all of the Mn–Mn pairs at 4.24 Å, half of the Fe–Mn pairs at 4.31 Å and none of the Mn–Mn pairs at 6.19 Å", "energy_meV_per_magnetic_atom": -47}, {"order": "spins opposed in half of the Mn–Mn pairs at 4.24 Å, half of the Fe–Mn pairs at 4.31 Å and none of the Mn–Mn pairs at 6.19 Å", "energy_meV_per_magnetic_atom": -31}, {"order": "parallel spins (1.3 μB on Fe)", "energy_meV_per_magnetic_atom": 0}]}, "structure": {"cell": {"a": 4.242, "c": 6.193}, "sites": [["Ti", "2g", 0, 0.5, 0.2629], ["Mn", "1a", 0, 0, 0], ["Fe", "1c", 0.5, 0.5, 0.5], ["Ir", "1b", 0.5, 0.5, 0], ["Ir", "1d", 0, 0, 0.5], ["Al", "2g", 0, 0.5, 0.7423]], "relaxed_in": "r²SCAN", "starting_structure": "a calculated one from the Open Quantum Materials Database"}, "ground_state": {"method": "r²SCAN", "program": "dft", "energy_above_hull_meV_per_atom": 18}, "notes_on_the_results": {"notes": ["By their coarse meshes of k-points, the list's energies can be several meV off.", "The polarisation is averaged over about 0.1 eV, and is negative since it favours the minority spin.", "Spins are parallel out to 4.24 Å, and opposed in all of the Fe–Mn pairs at 4.31 Å and in none of the Fe–Fe pairs at 6.00 Å.", "This is the lowest state found from 20 collinear starts. The list's distances and energies, per Mn or Fe atom, are from rougher runs with fewer k-points, on one structure close to the final one. With the two compared states relaxed and with the full k-points, this state lies 40 meV per Mn or Fe atom below parallel spins. The list leaves out further states, from −9.8 up."]}}